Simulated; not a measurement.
{"formula": "CrVO2Br2", "space_group": "Pmm2", "property": "effective masses", "method": {"name": "r²SCAN+U+rVV10 without spin–orbit coupling or phonons, as the bare bands' conductivity masses, averaged over each edge's carriers at 300 K", "program": "The DFT code and BoltzTraP2 26.3.1"}, "notes": ["The layers lie in the ab plane.", "A carrier's mass is the harmonic mean over directions.", "The distance to the next band is the least at one k-point, among the states within 0.1 eV of the edge.", "A density-of-states mass is that of one band with both spins which would hold as many carriers.", "The moments are held in their order, which a real crystal may have lost at 300 K. Another order, even of nearly the same energy, can halve or double a heavy mass.", "These masses can depend strongly on the U, and with the same U two codes differed by a quarter in one of our tests. Real carriers in such a crystal may hop as small polarons, which are left out.", "Coordinates of k are in the reciprocal axes of the conventional cell.", "The remaining notes are on the crystal's structure and ground state.", "In our tests on oxides, the gap in r²SCAN with a U missed measured ones by 0.5 eV on average, and was about as often too wide as too narrow.", "r²SCAN+U+rVV10 can choose the wrong magnetic order, or give one to a crystal that really has none."], "caution": "Some of these results are doubtful; see the notes after them.", "structure": {"cell": {"a": 3.352, "b": 3.821, "c": 8.313}, "sites": [["Cr", "1a", 0, 0, 0], ["V", "1d", 0.5, 0.5, 0.2063], ["O", "1b", 0, 0.5, 0.0561], ["O", "1c", 0.5, 0, 0.1445], ["Br", "1b", 0, 0.5, 0.4321], ["Br", "1c", 0.5, 0, 0.7804]], "relaxed_in": "r²SCAN+U+rVV10 (U = 1 eV on Cr and 1 eV on V)", "starting_structure": "a calculated one from the Open Quantum Materials Database"}, "values": {"electron_mass_mₑ": 4.3, "electron_masses_by_direction_mₑ": {"along a": 2.1, "along b": 6.1, "along c": 18}, "electron_mass_within_layers_mₑ": 3.1, "electron_density_of_states_mass_mₑ": 4.0, "effective_density_of_conduction_states_at_300_K_per_cm3": 2e+20, "conduction_bottom_at": "zone-boundary point k = (0.5, 0.5, 0.5)", "distance_to_the_next_conduction_band_of_its_spin_eV": 0.87, "distance_to_the_conduction_bottom_of_the_other_spin_eV": 1.3, "hole_mass_mₑ": 3.1, "hole_masses_by_direction_mₑ": {"along b": 1.6, "along a": 4.2, "along c": 10}, "hole_mass_within_layers_mₑ": 2.3, "hole_density_of_states_mass_mₑ": 2.0, "effective_density_of_valence_states_at_300_K_per_cm3": 7.1e+19, "valence_top_at": "zone-boundary point k = (0.5, 0.5, 0)", "distance_to_the_next_valence_band_of_its_spin_eV": 0.23, "distance_to_the_valence_top_of_the_other_spin_eV": 1.13}, "ground_state": {"method": "r²SCAN+U+rVV10", "program": "dft", "energy_above_hull_meV_per_atom": 43, "magnetic_order": "ferromagnetic", "kind_of_order_is_decided_in_this_method": false}, "notes_on_the_results": {"notes": ["HSE06 puts the valence top at zone-boundary point k = (0.5, 0, 0.5), so the holes' masses may differ from these.", "The gap of these bands, 0.94 eV, is well under HSE06's, 2.40, but HSE06 can overstate the gaps of such compounds, so either may be the nearer.", "The remaining notes are on the crystal's structure and ground state.", "The magnetic order is undecided, since the lowest states are too close to rank with confidence."], "on_the_method": {"known_error": "We have no test on magnets or on bands as narrow as its electrons' and holes', whose masses depend strongly on the functional and the U, and whose real carriers often hop as small polarons."}}, "run_times": {"this_property": ["r²SCAN+U+rVV10 single point with band energies, 5 runs (6 atoms, 448 k-points, spin-polarised): from 9 s (bands at 206 k-points) to 29 s (bands at 320 k-points) on 16 vCPUs, summing to 92 s.", "r²SCAN+U+rVV10 single point with band energies (6 atoms, 448 k-points, bands at 1 k-point, spin-polarised): 15 s on 4 vCPUs (AMD EPYC).", "BoltzTraP2, band interpolation and Boltzmann transport (6 atoms, 3 bands, 548 irreducible k-points): 6 s on 4 vCPUs (Intel Xeon).", "Together these used 26 vCPU-minutes."]}}